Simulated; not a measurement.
{"formula": "CrMnRu", "space_group": "Imma", "property": "orbital make-up of the electronic states", "method": {"name": "r²SCAN, with Löwdin's projections of the states", "program": "our DFT code", "known_error": "In our tests on 61 crystals, our DFT code and VASP agreed within 0.05 eV on a centre and 1 point on a share nine times in ten, but another choice of orbitals often changes a share by 10 to 60% of itself, and typically moves a centre by 0.1 eV, or by 0.3 for an early metal's d and 0.7 for a metal's p."}, "notes": ["Our DFT code projects the states on free atoms' orbitals, made orthogonal by Löwdin's method, and our own script averages over energy, so counts and shares are approximate.", "A shell's centre is the mean energy of the middle 80% of its filled states, over all its element's atoms, and its marks are the means around their 10% and 90% points. Its count includes its share of the bonds, so a formally empty shell has one too.", "Energies are from the Fermi level, and states are counted down to −12 eV, or −17 for Cr 3d. A shell may have gaps between its marks, so its centre is a mean and needn't be a level. Weight in a distant band can pull a mark far out, and the centre too.", "Densities of states are of both spins, and are converged to about 5%, except beside narrow peaks and in dips. Those at the Fermi level are averaged over about 0.1 eV, so beside a steep edge they take in its tail.", "The rest of the states lies in shells that aren't named, such as most elements' outer s, or in no orbital, as between the atoms. Most metals' empty p shells aren't projected on, so their neighbours' counts and shares take in part of that weight.", "The remaining notes are on the crystal's structure and ground state.", "r²SCAN can give a metal moments that are too large, or that the real one lacks, and can choose the wrong order."], "structure": {"cell": {"a": 4.723, "b": 4.735, "c": 6.551}, "sites": [["Cr", "4c", 0.25, 0.25, 0.25], ["Mn", "4a", 0, 0, 0], ["Ru", "4e", 0, 0.25, 0.628]], "relaxed_in": "r²SCAN", "starting_structure": "a calculated one from the Alexandria database"}, "values": {"filled_shells": {"Cr 3d": {"electrons_per_atom": 5.1, "centre_eV": -2.62, "lower_mark_eV": -4.8, "upper_mark_eV": -0.7}, "Mn 3d": {"electrons_per_atom": 5.8, "centre_eV": -2.65, "lower_mark_eV": -4.7, "upper_mark_eV": -0.7}, "Ru 4d": {"electrons_per_atom": 7.3, "centre_eV": -2.82, "lower_mark_eV": -4.9, "upper_mark_eV": -0.7}}, "states_at_the_fermi_level_per_eV_per_atom": 0.91, "mean_states_per_eV_per_atom_in_ranges_from_the_fermi_level": {"−1.5 to 0 eV": 1.11, "−0.3 to 0 eV": 0.77, "0 to 0.3 eV": 0.92, "0 to 1.5 eV": 1.17}, "shares_at_the_fermi_level_percent": {"Ru 4d": 36, "Mn 3d": 32, "Cr 3d": 28, "the rest": 5}, "states_at_the_fermi_level_per_eV_per_atom_of_its_element": {"Cr 3d": 0.75, "Mn 3d": 0.87, "Ru 4d": 0.98}}, "ground_state": {"method": "r²SCAN", "program": "our DFT code", "energy_above_hull_meV_per_atom": 307, "magnetic_order": "ferrimagnetic"}, "notes_on_the_results": {"notes": ["Within 1.5 eV of the Fermi level the density of states, per eV and atom and averaged over about 0.1 eV, is highest (1.52) at the upper end of that range. Within 1.5 eV of the Fermi level it is lowest (0.71) at −0.30 eV."]}, "run_times": {"this_property": ["Our DFT code, r²SCAN single point with density of states (6 atoms, 11×11×11 k-mesh, 20×20×20 k-mesh for the density of states, spin-polarised): 82 s on 16 vCPUs (AMD EPYC)."]}}